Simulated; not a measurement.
{"formula": "La2CuIn", "space_group": "Fm-3m", "property": "plasma frequency and Fermi velocity", "method": {"name": "r²SCAN", "program": "The DFT code and BoltzTraP2 26.3.1", "known_error": "In our tests on 28 metals, its plasma frequencies missed the measured ones by 13% in the median and were mostly too high, most of all in the magnets Fe and FeSn, at 1.7 and 2.6 times the measured."}, "notes": ["BoltzTraP2 interpolated the bands from 1059 irreducible k-points. The sums over the Fermi surface are at 300 K, without spin–orbit coupling. The plasma frequency is Drude's, unscreened. All electrons are taken to have one mean free path λ, which isn't calculated. Correlations that make electrons heavier are left out.", "These are the figures of the magnetic order that is given, and can change much with that order."], "caution": "The crystal's structure or ground state is in some doubt; see the notes after the results.", "structure": {"cell": {"a": 7.688}, "sites": [["La", "8c", 0.25, 0.25, 0.25], ["Cu", "4a", 0, 0, 0], ["In", "4b", 0.5, 0.5, 0.5]], "relaxed_in": "r²SCAN", "starting_structure": "a calculated one from the Alexandria database"}, "values": {"plasma_frequency_eV": 2.62, "rms_fermi_velocity_1e5_m_per_s": 2.96, "resistivity_times_mean_free_path_1e-16_ohm_m2": 25.9, "spin_polarisation_of_current_percent": -9}, "ground_state": {"method": "r²SCAN", "program": "dft", "energy_above_hull_meV_per_atom": 109, "magnetic_order": "ferromagnetic", "kind_of_order_is_decided_in_this_method": false}, "notes_on_the_results": {"notes": ["The mean plasma frequency is 1.76 eV for the majority spin and 1.94 eV for the minority spin, which add in squares. In these sums the two spins have 0.55 and 0.30 states per eV and atom, with root-mean-square velocities of 2.48 and 3.68 × 10⁵ m/s. With one relaxation time, the current's spin polarisation is 9%, in favour of the minority spin.", "The remaining notes are on the crystal's structure and ground state.", "DFT often gives a metal weak moments that the real one lacks, so this one's may not be real."]}, "run_times": {"this_property": ["r²SCAN single point with band energies, 2 runs (4 atoms, 12×12×12 k-mesh, spin-polarised): 28 s (bands at 35 k-points) and 31 s (bands at 72 k-points) on 4 vCPUs (Intel Xeon).", "r²SCAN single point with band energies, 7 runs (4 atoms, 12×12×12 k-mesh, spin-polarised): from 11 s (bands at 165 k-points) to 29 s (bands at 320 k-points) on 16 vCPUs (Intel Xeon), summing to 2.2 min.", "BoltzTraP2, band interpolation and Boltzmann transport, 5 runs (4 atoms, 8 bands): from 8 s (165 irreducible k-points) to 19 s (1,059 irreducible k-points) on 4 vCPUs (AMD EPYC), summing to 55 s.", "Together these used 42 vCPU-minutes."]}}